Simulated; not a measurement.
{"formula": "Ag8SiS6", "space_group": "Pna2_1", "property": "relaxed structure and ground state", "method": {"name": "optB88-vdW", "program": "VASP 6.6.1", "in_general": "The crystal is relaxed with density functional theory in VASP, a plane-wave PAW code, using optB88-vdW, a nonlocal van der Waals functional, with spin. DFT starts from a learned potential's guess (PET-MAD or PET-OMat) where that lies near the starting structure, and from the starting structure too where the guess goes far. A few collinear magnetic orders are tried wherever a moment survives, and the relaxation keeps the starting symmetry unless such an order lowers it. All this is at 0 K, for perfectly ordered crystals, without zero-point energy, spin–orbit coupling or a Hubbard U. VASP gives the energies, forces and stresses, and our own optimiser moves the atoms and the cell, with the stress corrected for the finite cutoff."}, "values": {"volume_Å3_per_atom": 20.1, "density_g_per_cm3": 5.97, "formation_energy_eV_per_atom": -0.23, "band_gap_eV": 0.67, "least_direct_gap_eV": 0.67, "magnetic_order": "none"}, "structure": {"cell": {"a": 15.18, "b": 7.488, "c": 10.609}, "sites": [["Ag", "4a", 0.0118, 0.0206, 0], ["Ag", "4a", 0.0613, 0.2387, 0.222], ["Ag", "4a", 0.0679, 0.5795, 0.9009], ["Ag", "4a", 0.0906, 0.6179, 0.5779], ["Ag", "4a", 0.1325, 0.2789, 0.7509], ["Ag", "4a", 0.223, 1.0079, 0.9671], ["Ag", "4a", 0.2327, 0.883, 0.572], ["Ag", "4a", 0.2406, 0.6373, 0.7874], ["Si", "4a", 0.1233, 0.7363, 0.2343], ["S", "4a", 0.0078, 0.7288, 0.1167], ["S", "4a", 0.1143, 0.8366, 0.7533], ["S", "4a", 0.1216, 0.506, 0.3571], ["S", "4a", 0.119, 0.275, -0.0108], ["S", "4a", 0.1277, 0.97, 0.3548], ["S", "4a", 0.2362, 0.7317, 0.1123]], "relaxed_in": "optB88-vdW", "starting_structure": "a measured one from the Crystallography Open Database", "before_relaxation": {"space_group": "Pna2_1", "cell": {"a": 15.024, "b": 7.428, "c": 10.533}, "sites": [["Ag", "4a", 0.0158, 0.0078, 0], ["Ag", "4a", 0.0637, 0.2269, 0.2363], ["Ag", "4a", 0.0714, 0.5629, 0.9174], ["Ag", "4a", 0.0784, 0.5937, 0.5898], ["Ag", "4a", 0.1269, 0.2193, 0.7771], ["Ag", "4a", 0.2237, 0.9933, 0.9751], ["Ag", "4a", 0.2279, 0.8862, 0.5801], ["Ag", "4a", 0.2399, 0.6138, 0.7905], ["Si", "4a", 0.1235, 0.7294, 0.2498], ["S", "4a", 0.01, 0.7291, 0.1302], ["S", "4a", 0.114, 0.811, 0.7609], ["S", "4a", 0.1222, 0.4943, 0.3654], ["S", "4a", 0.1227, 0.2663, 0.0009], ["S", "4a", 0.1277, 0.9569, 0.3667], ["S", "4a", 0.2358, 0.7335, 0.1281]]}}, "measured": ["Measured at an unlisted temperature: a = 15.024 Å, b = 7.428 Å and c = 10.533 Å (Zeitschrift für Naturforschung B 32, 373, 1977; COD 7209375). The relaxed volume is 2.6% larger. In the measured cell, the relaxed fractional coordinates put the farthest atom 0.48 Å from its measured place. One Ag atom's 2 nearest Ag in the measured crystal lie at a mean of 3.09 Å, and in the relaxed one the same atoms lie at a mean of 3.29 Å. Either the calculation or the measurement may be at fault, since published coordinates are often much less sure than the cell."], "notes_on_the_results": {"notes": ["Relaxed Ag₈SiS₆: space group Pna2_1, 60 atoms in the primitive cell, 20.10 Å³ per atom, 5.97 g/cm³", "Neighbours: Ag1 and Ag5 have 4 S (3 at 2.50 to 2.62 and 1 at 3.32 to 3.34 Å) and 3 Ag at 2.93 to 3.23 Å [AgS₄, with angles of 85 to 134°; more S from 3.47 Å]. Ag2 has 4 S (2 at 2.63, 1 at 2.65 and 1 at 2.74 Å) and 4 Ag at 2.96 to 3.18 Å [AgS₄ tetrahedron, angles 99 to 117°]. Ag3 and Ag7 have 4 S at 2.55 to 2.98 Å and 3 Ag at 2.92 to 3.10 Å [AgS₄, with angles of 84 to 144°]. Ag4 has 3 S (1 at 2.51, 1 at 2.53 and 1 at 3.02 Å, the nearest two 151° apart) and 6 Ag at 2.93 to 3.23 Å [1 more S at 3.41 Å]. Ag6 has 4 S (3 at 2.56 to 2.63 and 1 at 3.08 Å) and 3 Ag (1 at 3.10, 1 at 3.17 and 1 at 3.23 Å) [AgS₄, with angles of 94 to 128°]. Ag8 has 2 S at 2.46 and 2.47 Å (170° apart) and 5 Ag at 2.92 to 3.19 Å. Si has 4 S (2 at 2.15, 1 at 2.16 and 1 at 2.17 Å) [SiS₄ tetrahedron, angles 107 to 113°]. S1 and S5 have 1 Si at 2.15 to 2.17 Å and 4 Ag at 2.47 to 3.02 Å. S2 has 8 Ag (5 at 2.46 to 2.74 and 3 at 3.08 to 3.34 Å). S3 has 1 Si at 2.16 Å and 4 Ag (1 at 2.53, 2 at 2.63 and 1 at 2.98 Å). S4 has 6 Ag at 2.51 to 2.63 Å. S6 has 1 Si at 2.15 Å and 3 Ag (1 at 2.50, 1 at 2.59 and 1 at 2.69 Å). The shortest Ag–Si distance is 3.68 Å.", "DFT ends in this structure both from the starting structure and from a learned potential's guess.", "Formation energy: −0.230 eV per atom, from fcc Ag (space group Fm-3m), Si (space group Fd-3m) and orthorhombic S₈ (space group Fddd).", "Magnetism: no moments survive from a start with parallel spins.", "Band gap (optB88-vdW): 0.67 eV, direct, at Γ."]}, "run_times": {"this_calculation": ["The learned potential PET-MAD, first guess at the structure, which DFT may not use (60 atoms): 17 s on 4 vCPUs (Intel Xeon).", "VASP, optB88-vdW single point, 5 runs (60 atoms): from 11 min (4 k-points, spin-polarised, light settings) to 32 min (16 k-points) on 32 vCPUs, summing to 1.8 h.", "The learned potential PET-OMat, finite-difference Hessian to precondition DFT's relaxation, 2 runs (60 atoms): 26 to 32 s each on 4 vCPUs (AMD EPYC).", "VASP, optB88-vdW relaxation, 2 runs (60 atoms): 75 min (4 k-points, 9 steps) and 1.8 h (12 k-points, 6 steps) on 32 vCPUs (AMD EPYC).", "VASP, optB88-vdW single point with band energies (60 atoms, 16 k-points, bands at 62 k-points): 96 min on 32 vCPUs (Intel Xeon).", "Together these used 205 vCPU-hours."]}}